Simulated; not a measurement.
{"material": "P-62m TaN(10-11) on Im-3m W(110)", "family": "joints between two conductors", "design": {"substrate": "W", "film": "TaN", "fit": 1}, "method": "One abrupt interface between two stoichiometric slabs in vacuum, at 0 K, with the film strained to the substrate. Indices are on the axes of each space group's standard setting. Each crystal was relaxed beforehand in r²SCAN+rVV10 in VASP. The learned potential PET-MAD ranked its faces and endings, and with D3 chose the arrangement, and but for magnetic metals and some other magnets set the film's thinning and inner displacements and each slab's far face, which DFT holds as they are. r²SCAN+rVV10 in our DFT code (PAW, 480 eV, dipole correction) relaxed up to 6 Å on each side of the interface, and the same atoms of each slab alone, for up to three pairs of endings. The values are those of the pair with the highest work of separation less the cost of its two cuts, which is the potential's less what the bare slabs gain in DFT.", "check_against_measurements": {"summary": "The works were compared with published values for 30 pairs. The 6 pairs of solid elements, whose values rest on estimated surface energies, were 0.27 J/m² off (root mean square), but the 24 of a metal on a carbide, nitride or boride, mostly measured as liquid drops and then raised by 28% (the median by which the solid metals' calculated surface energies exceed their liquids' measured surface tensions), were 1.3 J/m² too high on average, and their differences hardly beat predicting none (1.15 against 1.26 J/m²). The work functions of 41 faces, nearly all of elements, were 0.31 eV off, and 0.11 eV too low on average. Works between other compounds, and the distance, are unchecked. About a fifth of the library was added after this comparison: most of its magnets, ordered alloys and semimetals, every crystal of over 24 atoms, and those with Pr, Nd or a noble gas.", "properties": {"work of separation": {"bar": "missed, with an error in a change of 1.18 J/m², against a bar of 0.45 and 1.44 for predicting no change", "least_change_taken_as_resolved": "1.45 J/m²"}, "contact potential": {"bar": "missed, with an error in a change of 0.41 eV, against a bar of 0.30 and 0.82 for predicting no change", "least_change_taken_as_resolved": "0.45 eV"}}}, "warnings": ["Nothing tests how far the two crystals would react in time, or whether this interface could be grown. Other faces, endings or oxygen contents can give very different values."], "substrate": {"formula": "W", "space_group": "Im-3m", "lattice_lengths_A": [3.159, 3.159, 3.159], "face": "(110)", "cells_in_the_ending": 1, "outer_planes_before_relaxing": "W, W at 2.2 Å", "bare_work_function_eV": 4.99}, "film": {"formula": "TaN", "space_group": "P-62m", "lattice_lengths_A": [5.193, 5.193, 2.905], "face": "(10-11)", "cells_in_the_ending": 1, "outer_planes_before_relaxing": "N, Ta at 0.6 Å, TaN at 1.0 Å, Ta at 1.4 Å", "on_the_relaxed_bare_face": "each element's outermost atom lies at a depth of 0.0 Å for N and 0.6 Å for Ta", "note": "The lattice lengths are the unstrained crystal's, and the bare levels the strained film's.", "bare_work_function_eV": 4.07}, "fit": "3 cells of TaN(10-11) on 12 of W(110), with [1-10-1] along [2-21], in 84.7 Å² and 162 atoms; the film is strained by +2.2% and −0.7% in the plane and −0.2% along its normal", "values": {"work_of_separation_J_per_m2": 4.21, "shortest_distance_across_A": 1.95, "contact_potential_eV": -0.93}, "standard_errors": {}, "definitions": {"work_of_separation_J_per_m2": "The energy to part the interface into two relaxed slabs, with the film still strained.", "shortest_distance_across_A": "The shortest distance between an atom of the substrate and one of the film.", "contact_potential_eV": "The film's work function less the substrate's, on the bare faces that join."}, "search": ["the learned potential PET-MAD, with D3's dispersion, relaxed 32 placings, and has a work of separation of 4.32 J/m² for this one", "TaN ends, before relaxing and in one cell of its face, in N, Ta at 0.6 Å, TaN at 1.0 Å, Ta at 1.4 Å"], "other_endings": [], "bonding": "shortest distance across 1.95 Å (N–W, the film's atom first); contacts within 1.17 times their covalent radii and 0.7 Å of both atoms' shortest: N–W 8.3 per nm² at 1.95–2.65 Å, Ta–W 18.9 per nm² at 2.65–3.35 Å", "structure": {"cell_A": [[-5.471, 7.738, 0.0], [-5.471, -7.738, 0.0], [0.0, 0.0, 38.4]], "symbols": "W W W W W W W W W W W W W W W W W W W W W W W W W W W W W W W W W W W W W W W W W W W W W W W W W W W W W W W W W W W W W W W W W W W W W W W W N Ta Ta N Ta N N Ta Ta N Ta N N Ta Ta N Ta N N Ta Ta N Ta N N Ta Ta N Ta N N Ta Ta N Ta N N Ta Ta N Ta N N Ta Ta N Ta N N Ta Ta N Ta N N Ta Ta N Ta N N Ta Ta N Ta N N Ta Ta N Ta N N Ta Ta N Ta N N Ta Ta N Ta N N Ta Ta N Ta N", "substrate_atoms": 72, "positions_from_the_learned_potential_A": [[-5.47, -3.87, 7.06], [-6.38, -5.16, 9.21], [-5.47, -3.87, 11.44], [-6.38, -5.16, 13.67], [-5.46, -3.86, 15.86], [-6.35, -5.17, 18.06], [-6.38, -1.29, 7.06], [-7.29, -2.58, 9.21], [-6.38, -1.29, 11.44], [-7.3, -2.58, 13.67], [-6.4, -1.27, 15.9], [-7.31, -2.56, 18.08], [-7.29, 1.29, 7.06], [-8.21, 0.0, 9.21], [-7.3, 1.29, 11.44], [-8.21, 0.0, 13.67], [-7.28, 1.3, 15.92], [-8.23, 0.06, 18.06], [-2.73, -3.87, 7.06], [-9.12, 2.58, 9.21], [-8.21, 3.87, 11.44], [-9.11, 2.58, 13.67], [-2.74, -3.88, 15.9], [-3.7, -5.19, 18.11], [-3.65, -1.29, 7.06], [-4.56, -2.58, 9.21], [-3.65, -1.29, 11.44], [-4.56, -2.57, 13.67], [-3.65, -1.28, 15.91], [-4.63, -2.55, 18.06], [-4.56, 1.29, 7.06], [-5.47, 0.0, 9.21], [-4.56, 1.29, 11.44], [-5.47, 0.0, 13.68], [-4.55, 1.3, 15.91], [-5.46, -0.01, 18.16], [-5.47, 3.87, 7.06], [-6.38, 2.58, 9.21], [-5.47, 3.87, 11.44], [-6.38, 2.58, 13.68], [-5.49, 3.86, 15.95], [-6.37, 2.54, 18.17], [-0.91, -1.29, 7.06], [-7.29, 5.16, 9.21], [-6.38, 6.45, 11.44], [-7.29, 5.16, 13.68], [-6.37, 6.45, 15.93], [-1.87, -2.59, 18.18], [-1.82, 1.29, 7.06], [-2.73, 0.0, 9.21], [-1.82, 1.29, 11.44], [-2.74, -0.0, 13.68], [-1.81, 1.27, 15.92], [-2.78, -0.04, 18.1], [-8.21, -3.87, 7.06], [-3.65, 2.58, 9.21], [-2.74, 3.87, 11.44], [-3.65, 2.58, 13.68], [-8.2, -3.86, 15.89], [-3.58, 2.65, 18.08], [-9.12, -1.29, 7.06], [-4.56, 5.16, 9.21], [-9.12, -1.29, 11.44], [-4.56, 5.16, 13.68], [-9.15, -1.29, 15.89], [-4.51, 5.13, 18.13], [-4.56, -6.45, 7.06], [-10.94, 0.0, 9.21], [-10.03, 1.29, 11.44], [-0.0, -0.0, 13.68], [-10.03, 1.28, 15.91], [-5.51, 7.65, 18.29], [-5.02, -2.72, 31.34], [-3.39, -3.66, 30.73], [-6.53, 1.48, 30.46], [-6.76, -0.51, 30.54], [-4.71, -6.24, 30.07], [-8.15, 2.43, 29.56], [-3.56, -2.69, 28.97], [-7.16, 4.05, 28.45], [-5.1, -3.69, 28.06], [-5.07, -5.71, 28.04], [-8.46, 1.48, 27.65], [-6.59, 2.47, 27.09], [-7.43, -0.11, 26.56], [-5.56, -6.27, 26.01], [-3.47, -3.67, 25.61], [-8.96, 2.04, 25.6], [-6.87, 1.47, 25.2], [-4.99, -2.69, 24.69], [-5.86, -0.12, 24.11], [-9.42, 1.46, 23.57], [-7.36, 4.06, 23.2], [-7.35, 2.04, 23.16], [-5.24, -3.72, 22.82], [-3.38, -2.68, 22.29], [-4.25, -5.33, 21.7], [-7.77, 1.45, 21.08], [-5.75, -1.27, 20.7], [-5.72, -3.26, 20.86], [-3.61, -3.73, 20.43], [-7.17, -0.14, 19.81], [-10.5, -0.14, 31.34], [-8.86, -1.08, 30.73], [-6.53, -3.68, 30.46], [-6.76, -5.67, 30.54], [-4.71, 4.08, 30.07], [-8.15, -2.73, 29.56], [-9.03, -0.12, 28.97], [-7.16, -1.11, 28.45], [-5.1, 6.63, 28.06], [-5.07, 4.6, 28.04], [-2.98, 4.06, 27.65], [-6.59, -2.69, 27.09], [-1.96, 2.47, 26.56], [-5.56, 4.05, 26.01], [-8.94, -1.09, 25.61], [-3.49, 4.62, 25.6], [-6.87, -3.69, 25.21], [-10.45, -0.12, 24.66], [-5.84, -5.29, 24.13], [-3.97, 4.05, 23.57], [-7.36, -1.13, 23.18], [-7.35, -3.15, 23.18], [-5.24, 6.66, 22.74], [-8.83, -0.11, 22.22], [-4.23, 5.04, 21.7], [-7.8, -3.69, 21.11], [-5.84, -6.16, 20.67], [-5.67, 7.32, 20.66], [-9.02, -1.17, 20.38], [-2.06, 2.5, 19.76], [-5.02, 2.44, 31.34], [-3.39, 1.5, 30.73], [-1.06, -1.1, 30.46], [-6.76, 4.65, 30.54], [-4.71, -1.08, 30.07], [-2.68, -0.15, 29.56], [-3.56, 2.46, 28.97], [-1.69, 1.47, 28.45], [-5.1, 1.47, 28.06], [-5.07, -0.55, 28.04], [-2.98, -1.1, 27.65], [-1.12, -0.11, 27.09], [-1.96, -2.68, 26.56], [-5.56, -1.11, 26.01], [-3.47, 1.48, 25.61], [-3.49, -0.54, 25.6], [-1.39, -1.1, 25.19], [-4.99, 2.46, 24.67], [-5.84, 5.06, 24.1], [-3.96, -1.1, 23.58], [-1.9, 1.51, 23.16], [-1.86, -0.5, 23.16], [-5.28, 1.46, 22.78], [-3.44, 2.47, 22.23], [-4.29, -0.19, 21.69], [-2.3, -1.04, 21.13], [-5.67, 4.05, 20.61], [-5.78, 2.05, 20.78], [-3.76, 1.39, 20.4], [-7.31, 5.03, 20.15]], "relaxed_positions_A": [[-5.47, -3.87, 7.06], [-6.38, -5.16, 9.21], [-5.47, -3.87, 11.44], [-6.39, -5.16, 13.68], [-5.47, -3.87, 15.87], [-6.33, -5.18, 18.1], [-6.38, -1.29, 7.06], [-7.29, -2.58, 9.21], [-6.38, -1.29, 11.44], [-7.3, -2.57, 13.67], [-6.41, -1.27, 15.89], [-7.31, -2.56, 18.06], [-7.29, 1.29, 7.06], [-8.21, 0.0, 9.21], [-7.3, 1.29, 11.44], [-8.21, 0.0, 13.67], [-7.28, 1.3, 15.93], [-8.25, 0.05, 18.05], [-2.73, -3.87, 7.06], [-9.12, 2.58, 9.21], [-8.21, 3.87, 11.44], [-9.11, 2.57, 13.68], [-2.73, -3.88, 15.9], [-3.69, -5.19, 18.12], [-3.65, -1.29, 7.06], [-4.56, -2.58, 9.21], [-3.65, -1.29, 11.44], [-4.56, -2.58, 13.68], [-3.65, -1.29, 15.91], [-4.62, -2.54, 18.04], [-4.56, 1.29, 7.06], [-5.47, 0.0, 9.21], [-4.56, 1.29, 11.44], [-5.47, 0.0, 13.68], [-4.55, 1.3, 15.91], [-5.47, -0.01, 18.17], [-5.47, 3.87, 7.06], [-6.38, 2.58, 9.21], [-5.47, 3.87, 11.44], [-6.38, 2.58, 13.68], [-5.48, 3.86, 15.94], [-6.37, 2.53, 18.18], [-0.91, -1.29, 7.06], [-7.29, 5.16, 9.21], [-6.38, 6.45, 11.44], [-7.29, 5.16, 13.68], [-6.37, 6.45, 15.92], [-1.83, -2.59, 18.16], [-1.82, 1.29, 7.06], [-2.73, 0.0, 9.21], [-1.82, 1.29, 11.44], [-2.73, -0.0, 13.68], [-1.82, 1.28, 15.92], [-2.79, -0.05, 18.11], [-8.21, -3.87, 7.06], [-3.65, 2.58, 9.21], [-2.74, 3.87, 11.44], [-3.65, 2.57, 13.69], [-8.19, -3.86, 15.9], [-3.57, 2.67, 18.09], [-9.12, -1.29, 7.06], [-4.56, 5.16, 9.21], [-9.12, -1.29, 11.44], [-4.56, 5.15, 13.68], [-9.14, -1.29, 15.89], [-4.54, 5.12, 18.12], [-4.56, -6.45, 7.06], [-10.94, 0.0, 9.21], [-10.03, 1.29, 11.44], [-0.0, -0.0, 13.68], [-10.04, 1.28, 15.91], [-5.51, 7.64, 18.27], [-5.04, -2.73, 31.34], [-3.4, -3.67, 30.74], [-6.55, 1.47, 30.46], [-6.77, -0.52, 30.55], [-4.73, -6.25, 30.07], [-8.17, 2.42, 29.56], [-3.57, -2.71, 28.97], [-7.18, 4.04, 28.45], [-5.12, -3.7, 28.06], [-5.09, -5.72, 28.04], [-8.47, 1.46, 27.65], [-6.61, 2.46, 27.09], [-7.45, -0.12, 26.56], [-5.58, -6.28, 26.01], [-3.48, -3.69, 25.61], [-8.98, 2.03, 25.61], [-6.88, 1.46, 25.2], [-5.0, -2.69, 24.68], [-5.85, -0.12, 24.13], [-9.44, 1.45, 23.57], [-7.37, 4.05, 23.21], [-7.36, 2.02, 23.17], [-5.26, -3.71, 22.81], [-3.4, -2.68, 22.29], [-4.27, -5.33, 21.71], [-7.78, 1.46, 21.1], [-5.76, -1.23, 20.72], [-5.73, -3.23, 20.87], [-3.64, -3.73, 20.42], [-7.22, -0.13, 19.84], [-10.51, -0.15, 31.34], [-8.88, -1.09, 30.74], [-6.55, -3.69, 30.46], [-6.77, -5.68, 30.55], [-4.73, 4.06, 30.07], [-8.17, -2.74, 29.56], [-9.04, -0.13, 28.97], [-7.18, -1.12, 28.45], [-5.12, 6.62, 28.06], [-5.09, 4.59, 28.04], [-3.0, 4.04, 27.65], [-6.61, -2.7, 27.09], [-1.98, 2.46, 26.56], [-5.58, 4.04, 26.01], [-8.95, -1.11, 25.61], [-3.51, 4.61, 25.61], [-6.88, -3.7, 25.21], [-10.47, -0.12, 24.66], [-5.85, -5.29, 24.14], [-3.98, 4.04, 23.57], [-7.37, -1.12, 23.19], [-7.35, -3.16, 23.19], [-5.25, 6.64, 22.74], [-8.85, -0.1, 22.22], [-4.24, 5.02, 21.71], [-7.79, -3.68, 21.13], [-5.84, -6.22, 20.71], [-5.71, 7.26, 20.7], [-9.05, -1.19, 20.37], [-2.02, 2.51, 19.81], [-5.04, 2.43, 31.34], [-3.4, 1.49, 30.74], [-1.08, -1.11, 30.46], [-6.77, 4.64, 30.55], [-4.73, -1.09, 30.07], [-2.7, -0.16, 29.56], [-3.57, 2.45, 28.97], [-1.7, 1.46, 28.45], [-5.12, 1.46, 28.06], [-5.09, -0.57, 28.04], [-3.0, -1.11, 27.65], [-1.14, -0.12, 27.09], [-1.98, -2.7, 26.56], [-5.58, -1.12, 26.01], [-3.48, 1.47, 25.61], [-3.51, -0.55, 25.61], [-1.4, -1.12, 25.19], [-5.01, 2.46, 24.67], [-5.84, 5.05, 24.12], [-3.98, -1.12, 23.58], [-1.91, 1.49, 23.18], [-1.88, -0.54, 23.18], [-5.3, 1.47, 22.76], [-3.44, 2.48, 22.24], [-4.29, -0.18, 21.72], [-2.31, -1.06, 21.15], [-5.73, 4.07, 20.66], [-5.8, 2.04, 20.72], [-3.74, 1.37, 20.39], [-7.38, 5.05, 20.11]], "largest_force_eV_per_A": 0.024}, "run_times": ["structure search with the learned potential PET-MAD and D3 (162 atoms): 139 s on 16 vCPUs (Intel Xeon).", "r²SCAN+rVV10 relaxation of a slab in our DFT code, 3 runs (72 to 162 atoms): 53 to 336 s each on 16 vCPUs (AMD EPYC, Intel Xeon).", "r²SCAN+rVV10 single point of a slab in our DFT code (162 atoms): 187 s on 60 vCPUs (AMD EPYC).", "r²SCAN+rVV10 single point of a slab in our DFT code, 2 runs (72 to 90 atoms): 40 to 77 s each on 16 vCPUs (AMD EPYC)."]}